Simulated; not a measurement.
{"title": "the dangling bond of (*Si)₂(*SiH)Si• taking F from SF₆, on Si(100)-(2×1), with one H on each dimer atom", "sort": "a dangling bond's halogenation", "process": "chemical etching, by neutral molecules or atoms in a vacuum, with no ions, light or solvent", "equation": "(*Si)₂(*SiH)Si• + SF₆(g) → (*Si)₂(*SiH)SiF + SF₅(g)", "notation": "A star marks an atom that is bound to the rest of the solid, a dot a dangling bond, and (g) one molecule or atom in the gas.", "surface": "Si(100)-(2×1), with one H on each dimer atom. On the reacting Si atom, H was taken off, which leaves a dangling bond.", "molecules": ["SF₆, sulfur hexafluoride"], "series": [{"series": "A dangling bond takes a halogen from a molecule (the surface: Si(100)-(2×1), with one H on each dimer atom; the site: 1; the atom's end groups: none; the atom's bonds to the solid: 3)", "what_changes": "the etchant", "here": "SF₆"}, {"series": "A dangling bond takes a halogen from a molecule (the etchant: SF₆; the atom's end groups: none; the atom's bonds to the solid: 3)", "what_changes": "the surface and its site", "here": "Si(100)-(2×1), with one H on each dimer atom; site 1; (*Si)₂(*SiH)Si"}], "method": {"slab": "The slab was cut from the bulk crystal, with 7 atomic layers and an H-capped back. The lowest 2 layers and their H are held. For this record DFT relaxed all but the 32 held atoms of the slab's 79 (Si₅₆H₂₃), in a periodic cell of 10.87 by 10.87 Å at 90° (1.18 nm²) that is 27.5 Å high. The cell's sides and the held atoms' places were set beforehand, with our DFT code, another plane-wave PAW code.", "dft": "Plane-wave PAW DFT in VASP 6.6.1, with a cutoff of 500 eV, a 2×2 mesh of k-points shifted from Γ by 0.5 and 0.5 of a step, Gaussian smearing of 0.01 eV and a dipole correction. Each gas is one molecule in a box, at the same cutoff. The PAW datasets are VASP's F_GW_new, H_GW, S_h and Si, whose projectors are applied in real space on slabs. Structures were converged on r²SCAN+rVV10's own forces, to 0.03 eV/Å unless a doubt says otherwise, by our optimiser, in which a learned potential only chooses the next point. Each energy is then a single point from a fresh start, with its total moment held at a whole number. Where a closed shell on a slab had orbitals that polarise easily, or a narrow gap, a start with opposed moments was tried too, and a triplet if that won, if the gap was narrow or, in r²SCAN+rVV10, if one atom had filled and empty levels close together. A molecule with a small gap was tried at other total moments. Other methods began from r²SCAN+rVV10's moments, and on a slab kept an open shell's total. The lowest state is given, and that search can miss a lower one. The values in HSE06-D3(BJ), rev-vdW-DF2 and RPBE are such single points on r²SCAN+rVV10's structures, and not those methods' own minima or saddles. RPBE has no dispersion term, so can put a state that dispersion binds, as it does a large adsorbed molecule, far too high. Short launches in RPBE start each run, seed its spins, and print the charges of r²SCAN+rVV10's orbitals, which they then hold still. Their energies and forces, of which VASP can warn, aren't used. HSE06's exact exchange is on VASP's coarser grid (PRECFOCK = Fast), which by an estimate puts about 1% of such cases off by 0.02 to 0.05 eV, or over 10% of a small value.", "search": "Paths were searched with the potential PET-MAD (PET-MAD-S 1.6, learned from r²SCAN without spin), with D3(BJ) added. From 1 choice of reacting atoms it relaxed 112 poses with the bonds half made, tried to climb from 19 of them to saddles, and drove the bonds from 10 other starts, and found 16 paths, repeats included. One of the lowest paths was then tried in DFT. Each saddle has a negative curvature in DFT, and was followed down on both sides. A lower path, or another reaction altogether, may exist. Any barrier between the gas and the path's start wasn't searched for in DFT. Beside those counts, a second search from 40 new starts, with another learned potential, offered DFT no further path. The lowest product was also sought by a second search, from new starts.", "clusters": "A value “on a cluster” is the slab's in HSE06-D3(BJ), plus the named method's less HSE06-D3(BJ)'s on H9F6SSi4, which is cut from each structure around the reacting atoms, with H on its 8 cut bonds. A gas is its own cluster. Those runs are PySCF's, all-electron and scalar-relativistic (X2C), with density fitting and no counterpoise correction. The functionals are in x2c-TZVPPall with added diffuse functions, and the VV10 and rVV10 terms are evaluated on densities that were converged without them. Whatever the cluster leaves out, such as most of a molecule's binding by dispersion, stays the hybrid's. As a test of the cut, the change from r²SCAN+rVV10 to HSE06-D3(BJ) in the barrier differs by 0.01 eV between cluster and slab, or 3% of that value. In six steps of deposition, ωB97M-V's values on a cluster lay a mean 0.07 eV (6%) from its values on the whole slab in our DFT code, mostly binding more, and 0.19 eV (25%) for one adsorption.", "zero_point_terms": "They are harmonic, from the vibrations of 12 atoms at and around the reacting bonds, with all the others held. DFT's are from central differences of 0.03 Å, which soften the turning of an X–H, so that a free H₂'s or HF's reads up to about 200i cm⁻¹. "}, "known_errors": ["For five abstractions of H from silanes and germane by H or Br atoms in the gas, whose measured activation energies are 0.03 to 0.22 eV, r²SCAN+rVV10 and HSE06-D3(BJ) gave no barrier, and CCSD(T) on r²SCAN+rVV10's paths was 67% too low, so all missed our mark. These checks, and any counts of repeated searches, are from calculations in our DFT code, another code. The quickest 26 of 28 steps that were searched afresh in both codes had the same sort of outcome, though in one a search found only a part of the path. Their r²SCAN+rVV10 barriers and other energies differed by a mean 0.018 eV (under 2%), and by at most 0.05 eV but for two reaction energies (0.13 and 0.28 eV), whose searches probably found different products. The other 2 weren't compared.", "In a random 44 steps with a whole barrier, a harder search from another seed moved that by a mean 0.04 eV (3%), and lowered no highest saddle by over 0.05 eV, but in two it found only a barrier 0.3 or 0.5 eV (5 or 48%) higher. Of eight with a partial or stray path, it lowered one by 1.05 eV (75% of those barriers' mean). Of 11 with no barrier, it gave a saddle in one. ", "Energies are electronic ones, extrapolated to no smearing, with no zero-point, thermal or entropy terms and no spin–orbit coupling. They hold for this slab and coverage, and the slab's size wasn't varied for this case."], "doubts": ["Semilocal DFT spreads an unpaired electron too widely, which usually lowers a radical's barriers, and can remove them.", "This is the flat monohydride, whereas a wafer that was last cleaned in HF is rougher and richer in H."], "reacting_bonds": {"mechanism_searched": "The reacting Si atom takes F from the molecule, whose rest leaves as a radical.", "site_and_mechanism": "directly", "bonds_to_form": ["Si49–F81"], "bonds_to_break": ["F81–S80"]}, "outcome": "One saddle was found on the path.", "values": [{"quantity": "barrier", "definition": "The energy of the saddle less that of the adsorbed complex. The path itself starts 0.10 eV above the latter, and no barrier between those two was calculated.", "eV": {"r²SCAN+rVV10": 0.4, "HSE06-D3(BJ)": 0.59, "rev-vdW-DF2": 0.08, "RPBE": -0.03, "ωB97M-V on a cluster": 0.73}, "agreement": "The slab's 3 methods with dispersion span 0.51 eV, or 128% of r²SCAN+rVV10's value.", "zero_point_term_to_add_eV": {"r²SCAN+rVV10": -0.09}}, {"quantity": "saddle's energy from the gas", "definition": "The energy of the saddle less that of the reactants apart. It's negative where the saddle lies below the gas's level.", "eV": {"r²SCAN+rVV10": 0.16, "HSE06-D3(BJ)": 0.36, "rev-vdW-DF2": -0.15, "RPBE": 0.15, "ωB97M-V on a cluster": 0.51}, "agreement": "The slab's 3 methods with dispersion disagree on the sign, and span 0.51 eV, or 319% of r²SCAN+rVV10's value. RPBE, without dispersion, has the same sign as r²SCAN+rVV10.", "zero_point_term_to_add_eV": {"r²SCAN+rVV10": -0.09}}, {"quantity": "reverse barrier", "definition": "The energy of the saddle less that of the path's end.", "eV": {"r²SCAN+rVV10": 1.97, "HSE06-D3(BJ)": 1.99, "rev-vdW-DF2": 1.81, "RPBE": 1.85, "ωB97M-V on a cluster": 2.21}, "agreement": "The slab's 3 methods with dispersion span 0.18 eV, or 9% of r²SCAN+rVV10's value.", "zero_point_term_to_add_eV": {"r²SCAN+rVV10": 0.0}}, {"quantity": "largest rise", "definition": "Each method's own largest rise from one state to a later one, between the reactants and the products, among the states that it calculated. In r²SCAN+rVV10 it's from the adsorbed complex to the saddle.", "eV": {"r²SCAN+rVV10": 0.4, "HSE06-D3(BJ)": 0.59, "rev-vdW-DF2": 0.31, "RPBE": 0.18, "ωB97M-V on a cluster": 0.73}, "agreement": "The slab's 3 methods with dispersion span 0.28 eV, or 70% of r²SCAN+rVV10's value.", "zero_point_term_to_add_eV": {"r²SCAN+rVV10": -0.09}}, {"quantity": "adsorption energy", "definition": "The energy of the adsorbed complex less that of the reactants apart. It's negative where the gas binds, before it reacts. Only places near the reacting sites were searched.", "eV": {"r²SCAN+rVV10": -0.24, "HSE06-D3(BJ)": -0.24, "rev-vdW-DF2": -0.22, "RPBE": 0.18, "ωB97M-V on a cluster": -0.22}, "agreement": "The slab's 3 methods with dispersion agree on the sign, and span 0.02 eV, or 8% of r²SCAN+rVV10's value. RPBE, without dispersion, has the opposite sign to r²SCAN+rVV10.", "zero_point_term_to_add_eV": {"r²SCAN+rVV10": 0.01}}, {"quantity": "reaction energy", "definition": "The energy of the products apart less that of the reactants apart. It's negative where the step releases energy. The surface after was relaxed from this path's end, and may not be in its lowest form.", "eV": {"r²SCAN+rVV10": -1.52, "HSE06-D3(BJ)": -1.36, "rev-vdW-DF2": -1.65, "RPBE": -1.77, "ωB97M-V on a cluster": -1.41}, "agreement": "The slab's 3 methods with dispersion agree on the sign, and span 0.29 eV, or 19% of r²SCAN+rVV10's value. RPBE, without dispersion, has the same sign as r²SCAN+rVV10.", "zero_point_term_to_add_eV": {"r²SCAN+rVV10": -0.08}}, {"quantity": "reaction energy before anything leaves", "definition": "The energy of the path's end less that of the reactants apart.", "eV": {"r²SCAN+rVV10": -1.81, "HSE06-D3(BJ)": -1.63, "rev-vdW-DF2": -1.96, "RPBE": -1.7, "ωB97M-V on a cluster": -1.7}, "agreement": "The slab's 3 methods with dispersion agree on the sign, and span 0.33 eV, or 18% of r²SCAN+rVV10's value. RPBE, without dispersion, has the same sign as r²SCAN+rVV10.", "zero_point_term_to_add_eV": {"r²SCAN+rVV10": -0.08}}, {"quantity": "desorption energy of what leaves", "definition": "The energy of the products apart less that of the path's end. It includes the surface's relaxation afterwards, and no barrier to it was searched for.", "eV": {"r²SCAN+rVV10": 0.29, "HSE06-D3(BJ)": 0.27, "rev-vdW-DF2": 0.31, "RPBE": -0.07, "ωB97M-V on a cluster": 0.29}, "agreement": "The slab's 3 methods with dispersion agree on the sign, and span 0.04 eV, or 14% of r²SCAN+rVV10's value. RPBE, without dispersion, has the opposite sign to r²SCAN+rVV10.", "zero_point_term_to_add_eV": {"r²SCAN+rVV10": 0.0}}], "rate_constants": {"about": "log₁₀ of rates in s⁻¹ over one saddle at one site, by harmonic transition-state theory. Each takes its method's energies, and r²SCAN+rVV10's quantum vibrations of the atoms that the zero-point terms cover, with those under 50 cm⁻¹ raised to that. The spread is that of the methods with dispersion. It isn't the whole error, since tunnelling, other paths, anharmonic motion and the other atoms' entropy are left out. None is given where a barrier is too low for the theory, or from a molecule that the method binds by under 3kT. They haven't been checked against measurements, and aren't rates of growth or etching.", "tables": [{"of": "From the gas over the saddle. It's for a free site and an ideal gas at 1 Torr, and holds while adsorbed molecules mostly desorb again. None is given where they would mostly fill the site.", "rates": [{"celsius": 25, "log10_per_second": {"r²SCAN+rVV10": 0.8, "HSE06-D3(BJ)": -2.5, "rev-vdW-DF2": null, "RPBE": 1.0, "ωB97M-V on a cluster": -5.1}}, {"celsius": 250, "log10_per_second": {"r²SCAN+rVV10": 2.1, "HSE06-D3(BJ)": 0.2, "rev-vdW-DF2": null, "RPBE": 2.2, "ωB97M-V on a cluster": -1.3}}, {"celsius": 600, "log10_per_second": {"r²SCAN+rVV10": 3.0, "HSE06-D3(BJ)": 1.9, "rev-vdW-DF2": null, "RPBE": 3.1, "ωB97M-V on a cluster": 1.0}}]}, {"of": "From the adsorbed complex over the saddle. The molecule can desorb instead, so this doesn't rank gases by how readily they react.", "rates": [{"celsius": 25, "log10_per_second": {"r²SCAN+rVV10": 7.6, "HSE06-D3(BJ)": 4.4, "rev-vdW-DF2": null, "RPBE": null, "ωB97M-V on a cluster": 2.0}}, {"celsius": 250, "log10_per_second": {"r²SCAN+rVV10": 10.1, "HSE06-D3(BJ)": 8.3, "rev-vdW-DF2": null, "RPBE": null, "ωB97M-V on a cluster": 7.0}}, {"celsius": 600, "log10_per_second": {"r²SCAN+rVV10": 11.6, "HSE06-D3(BJ)": 10.5, "rev-vdW-DF2": null, "RPBE": null, "ωB97M-V on a cluster": null}}]}, {"of": "Backwards from the path's end over the saddle. The molecule can desorb instead, so this doesn't rank gases by how readily they react.", "rates": [{"celsius": 25, "log10_per_second": {"r²SCAN+rVV10": -21.1, "HSE06-D3(BJ)": -21.4, "rev-vdW-DF2": -18.4, "RPBE": null, "ωB97M-V on a cluster": -25.2}, "spread_in_decades": 6.8}, {"celsius": 250, "log10_per_second": {"r²SCAN+rVV10": -6.8, "HSE06-D3(BJ)": -7.0, "rev-vdW-DF2": -5.3, "RPBE": null, "ωB97M-V on a cluster": -9.1}, "spread_in_decades": 3.8}, {"celsius": 600, "log10_per_second": {"r²SCAN+rVV10": 0.8, "HSE06-D3(BJ)": 0.7, "rev-vdW-DF2": 1.7, "RPBE": null, "ωB97M-V on a cluster": -0.6}, "spread_in_decades": 2.3}]}]}, "notes": ["A separate search over sites and conformers found no product of this equation alone that lies more than 0.05 eV below this path's."], "states": {"about": "All of these are r²SCAN+rVV10's, unless a key names another method. An atom's number is its place in the cell, and a bonded neighbour is any atom within about 1.3 times the sum of the covalent radii, which at a saddle can be a mere contact. Energies count from the surface before the step, with any arriving gas far away. An imaginary wavenumber is from DFT's curvature along a direction that the optimiser's model gave, so its size is roughly a lower limit. Stiff vibrations are the harmonic ones above 1300 cm⁻¹, of the atoms around the reacting bonds alone. An atom's moment is that within its Voronoi cell. A slab's gap and edges are those of the whole thin slab at its k-points, surface states and underside included, so they aren't the material's own. Those points omit Γ, so they can overstate even the slab's gap, and serve only to compare states. Where a molecule has no bound empty level, its LUMO is a state of its box. The dipole is the whole cell's, and is positive where its positive end is on top. Bader's charges are left out where their basins were doubtful, and on a slab with covalent bonds between like atoms, where their signs can mislead. Hirshfeld's are on another scale, and are usually several times smaller. ", "in_order": [{"state": "the surface before the step", "is": "a minimum", "stiff_vibrations_per_cm": [2159], "bonded_neighbours_Å": {"Si49": "Si48 2.34, Si41 2.34, Si52 2.40"}, "hirshfeld_charges_e": {"Si49": 0.01}, "moments_muB": {"cell": 1.0, "Si49": 0.67}, "gap_eV": {"r²SCAN+rVV10": 1.12, "HSE06-D3(BJ)": 1.47}, "band_edges_from_the_vacuum_eV": {"r²SCAN+rVV10": {"highest_filled": -5.1, "lowest_empty": -3.97}, "HSE06-D3(BJ)": {"highest_filled": -5.29, "lowest_empty": -3.82}}, "dipole_e_Å": 0.03}, {"state": "the arriving gas", "is": "a molecule of SF₆", "lengths_Å": {"F81–S80": 1.57}, "bonded_neighbours_Å": {"S80": "F83 1.57, F84 1.57, F85 1.57, F86 1.57, F82 1.57, F81 1.57", "F81": "S80 1.57"}, "hirshfeld_charges_e": {"S80": 0.63, "F81": -0.1}, "homo_lumo_gap_eV": {"r²SCAN+rVV10": 8.13, "HSE06-D3(BJ)": 9.95}}, {"state": "the adsorbed complex", "is": "a minimum off the path, the lowest that was found with the gas whole, which may lie at another site", "energy_eV": -0.24, "lengths_Å": {"F81–S80": 1.58, "F81–Si41": 3.52, "F81–Si46": 3.56}, "stiff_vibrations_per_cm": [2157], "bonded_neighbours_Å": {"Si41": "Si49 2.34, Si37 2.35, Si50 2.36, Si34 2.38", "Si46": "Si35 2.35, Si51 2.36, Si54 2.36, Si34 2.38", "S80": "F86 1.57, F85 1.57, F83 1.57, F82 1.57, F84 1.57, F81 1.58", "F81": "S80 1.58"}, "hirshfeld_charges_e": {"Si41": -0.01, "Si46": -0.01, "S80": 0.63, "F81": -0.08}, "moments_muB": {"cell": 1.0, "Si49": 0.64}, "gap_eV": {"r²SCAN+rVV10": 1.12, "HSE06-D3(BJ)": 1.47}, "dipole_e_Å": 0.06}, {"state": "the path's start", "is": "a minimum", "energy_eV": -0.14, "lengths_Å": {"Si49–F81": 3.92, "F81–S80": 1.58}}, {"state": "the saddle", "is": "a saddle", "energy_eV": 0.16, "lengths_Å": {"Si49–F81": 2.33, "F81–S80": 1.75}, "angles_deg": {"S80–F81–Si49": 177}, "imaginary_wavenumber_per_cm": 449, "stiff_vibrations_per_cm": [2165], "bonded_neighbours_Å": {"Si49": "Si48 2.33, Si41 2.33, Si52 2.39", "S80": "F86 1.57, F85 1.60, F83 1.60, F84 1.60, F82 1.61, F81 1.75", "F81": "S80 1.75"}, "hirshfeld_charges_e": {"Si49": 0.08, "S80": 0.61, "F81": -0.15}, "moments_muB": {"cell": 1.0, "Si49": 0.39, "S80": 0.14}, "gap_eV": {"r²SCAN+rVV10": 0.8, "HSE06-D3(BJ)": 1.08}, "dipole_e_Å": -0.19}, {"state": "the path's end", "is": "a minimum", "energy_eV": -1.81, "lengths_Å": {"Si49–F81": 1.63, "F81–S80": 2.79}, "stiff_vibrations_per_cm": [2159], "bonded_neighbours_Å": {"Si49": "F81 1.63, Si48 2.35, Si41 2.35, Si52 2.41", "S80": "F86 1.55, F85 1.62, F84 1.62, F83 1.62, F82 1.64", "F81": "Si49 1.63"}, "hirshfeld_charges_e": {"Si49": 0.18, "S80": 0.59, "F81": -0.2}, "moments_muB": {"cell": 1.0, "S80": 0.46, "F82": 0.13, "F84": 0.13, "F83": 0.13}, "gap_eV": {"r²SCAN+rVV10": 0.39, "HSE06-D3(BJ)": 0.88}, "dipole_e_Å": -0.15}, {"state": "the surface after the step", "is": "a minimum", "lengths_Å": {"Si49–F81": 1.62}, "stiff_vibrations_per_cm": [2160], "bonded_neighbours_Å": {"Si49": "F81 1.62, Si48 2.35, Si41 2.35, Si52 2.41", "F81": "Si49 1.62"}, "hirshfeld_charges_e": {"Si49": 0.18, "F81": -0.2}, "gap_eV": {"r²SCAN+rVV10": 1.65, "HSE06-D3(BJ)": 2.09}, "band_edges_from_the_vacuum_eV": {"r²SCAN+rVV10": {"highest_filled": -5.44, "lowest_empty": -3.79}, "HSE06-D3(BJ)": {"highest_filled": -5.7, "lowest_empty": -3.61}}, "dipole_e_Å": -0.09}, {"state": "the leaving gas", "is": "a molecule of SF₅", "bonded_neighbours_Å": {"S80": "F86 1.55, F85 1.62, F82 1.62, F83 1.62, F84 1.62"}, "hirshfeld_charges_e": {"S80": 0.58}, "moments_muB": {"molecule": 1.0, "S80": 0.48, "F82": 0.13, "F83": 0.13, "F84": 0.13}, "homo_lumo_gap_eV": {"r²SCAN+rVV10": 2.62, "HSE06-D3(BJ)": 3.67}}]}, "structures": {"about": "Positions in Å of the reacting groups and the atoms that hold them, with the vacuum along +z. The minima and saddles are r²SCAN+rVV10's. The slab is periodic in its plane, so two bonded atoms may be printed a cell apart.", "the path's start": "Si41 4.15 6.73 13.72; Si48 1.42 4.00 13.72; Si49 3.24 4.92 14.88; Si52 4.93 3.22 14.93; S80 1.78 7.90 19.23; F81 2.16 7.23 17.86; F82 1.66 9.30 18.52; F83 3.30 8.17 19.52; F84 0.26 7.62 18.95; F85 1.90 6.50 19.94; F86 1.40 8.56 20.61", "the saddle": "Si41 4.16 6.74 13.71; Si48 1.41 3.99 13.71; Si49 3.26 4.89 14.80; Si52 4.94 3.21 14.93; S80 2.15 6.23 18.49; F81 2.63 5.61 16.92; F82 2.18 7.72 17.89; F83 3.70 6.36 18.89; F84 0.61 6.09 18.06; F85 2.13 4.74 19.06; F86 1.72 6.79 19.89", "the path's end": "Si41 4.15 6.73 13.73; Si48 1.42 3.99 13.71; Si49 3.25 4.89 14.90; Si52 4.95 3.20 14.92; S80 2.61 7.24 18.37; F81 2.85 5.24 16.44; F82 2.62 8.17 17.02; F83 4.22 7.46 18.52; F84 1.03 6.96 18.17; F85 2.63 6.25 19.65; F86 2.32 8.48 19.26"}, "run_times": ["search for the step's paths with the learned potential PET-MAD and D3(BJ) (86 atoms): 1,484 s on 16 vCPUs (AMD EPYC).", "starts for a second search with the learned potential PET-MAD and D3(BJ) (86 atoms): 263 s on 8 vCPUs (AMD EPYC).", "searches for saddles and their ends with a learned potential, and not DFT (86 atoms): 48 s on one shared H100.", "search for the lowest product with the learned potential PET-MAD and D3(BJ) (86 atoms): 154 s on 16 vCPUs (AMD EPYC).", "first guesses at the step's saddles with the learned potential PET-MAD and D3(BJ) (86 atoms): 339 s on 16 vCPUs (AMD EPYC).", "relaxations with a learned potential, and not DFT (80 atoms): 15 s on one shared H100.", "checks of the proposed structures with the learned potential PET-MAD and D3(BJ) (86 atoms): 61 s on 8 vCPUs (AMD EPYC).", "single points of a molecule or a capped cluster in HSE06-D3(BJ), ωB97M-V, r²SCAN+rVV10, in a triple-zeta basis, in PySCF, 4 runs (6 to 14 atoms): 52 to 133 s each on 8 vCPUs (Intel Xeon).", "single points of a molecule or a capped cluster in HSE06-D3(BJ), ωB97M-V, r²SCAN+rVV10, in a triple-zeta basis, in PySCF, 3 runs (20 atoms): 348 to 469 s each on 16 vCPUs (AMD EPYC, Intel Xeon)."]}